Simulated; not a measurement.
{"formula": "SrZnIn", "space_group": "Pnma", "property": "plasma frequency and Fermi velocity", "method": {"name": "r²SCAN", "program": "The DFT code and BoltzTraP2 26.3.1", "known_error": "In our tests on 28 metals, its plasma frequencies missed the measured ones by 13% in the median and were mostly too high, most of all in the magnets Fe and FeSn, at 1.7 and 2.6 times the measured."}, "notes": ["BoltzTraP2 interpolated the bands from 780 irreducible k-points. The sums over the Fermi surface are at 300 K, without spin–orbit coupling. The plasma frequency is Drude's, unscreened. All electrons are taken to have one mean free path λ, which isn't calculated. Correlations that make electrons heavier are left out."], "values": {"plasma_frequency_eV": 3.46, "rms_fermi_velocity_1e5_m_per_s": 4.63, "resistivity_times_mean_free_path_1e-16_ohm_m2": 21.1, "lowest_plasma_frequency_eV": 2.81, "highest_plasma_frequency_eV": 4.05, "resistivity_times_mean_free_path_along_best_axis_1e-16_ohm_m2": 15.7, "resistivity_times_mean_free_path_along_worst_axis_1e-16_ohm_m2": 27.4}, "structure": {"cell": {"a": 7.918, "b": 4.833, "c": 8.309}, "sites": [["Sr", "4c", 0.0059, 0.25, 0.2056], ["Zn", "4c", 0.306, 0.25, 0.9142], ["In", "4c", 0.1909, 0.25, 0.5852]], "relaxed_in": "r²SCAN", "starting_structure": "a calculated one from the Open Quantum Materials Database"}, "ground_state": {"method": "r²SCAN", "program": "dft", "energy_above_hull_meV_per_atom": 4, "magnetic_order": "none"}, "notes_on_the_results": {"notes": ["The plasma frequency is 4.05 eV along b, 3.41 along c and 2.81 along a, with a root mean square of 3.46. On their own k-mesh, these sums have 0.57 states per eV and atom at the Fermi level.", "The resistivity times λ is 15.7 × 10⁻¹⁶ Ω m² along b, 23.7 along c and 27.4 along a, with a harmonic mean of 21.1."]}, "run_times": {"this_property": ["r²SCAN single point with band energies, 7 runs (12 atoms, 144 k-points): from 12 s (bands at 52 k-points) to 31 s (bands at 780 k-points) on 16 vCPUs (AMD EPYC), summing to 2.5 min.", "BoltzTraP2, band interpolation and Boltzmann transport, 4 runs (12 atoms, 6 bands): from 3 s (52 irreducible k-points) to 6 s (780 irreducible k-points) on 4 vCPUs (AMD EPYC), summing to 18 s.", "Together these used 41 vCPU-minutes."]}}